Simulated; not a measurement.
{"property": "binding of a point defect to a dislocation", "host": "Ge", "host_structure": "diamond-cubic", "dislocation": "Lomer edge dislocation", "burgers_vector": "1/2⟨110⟩, 4.02 Å long", "line": "⟨110⟩", "glide_plane": "{001}", "form": "5/7 ring (rings as seen along the line)", "defect": "C in place of Ge", "series": ["Substitutes for Ge, and its vacancy, at the Lomer edge dislocation in Ge, by defect", "C in place of Ge at the dislocations of Ge, by dislocation", "Substitutional C at the Lomer edge dislocation in diamond-cubic elements, by host"], "definition": "The defect's energy in the perfect crystal less that at its best place found at the core, each over the same cell without it, so that a positive value means attraction. The defect is defined by the atoms added and removed, and may take any shape. The main value has the Fermi level 12% of the way up each method's own gap, which is about as near to the middle as the clean cores stay neutral in HSE06, and on each side the charge that HSE06 makes stable there, among those found. The cores' own bands keep their filling.", "cell": "A periodic cell of 560 atoms, 16.1 Å long along the line, has two straight dislocations of opposite sign. Each lies 20 Å from the nearest other, and the cell was strained to cancel its mean stress, except along the line. One dislocation takes the defect.", "method": "Plane-wave PAW DFT in our DFT code, at 0 K, with no vibrations or spin–orbit coupling. Every run has a cutoff of 330 eV (the middle of its fade, and below the program's default for many elements), with our DFT code's larger frozen core for Ge, and Gaussian smearing of 0.01 eV. r²SCAN relaxed the structures, at its own lattice. The values in HSE06 and a dielectric-dependent r²SCAN hybrid (5.6% exact exchange, which is 1/ε∞ in r²SCAN) are single points on those. Each supercell's energy follows our DFT code's search for lower electronic states, magnetic ones included. The reference is a perfect supercell of 576 atoms with the same length along the line. Forces are under 0.02 eV/Å, at the k-point (¼, ¼, ¼). Charged cells have Kumagai and Oba's correction, with r²SCAN's static permittivity (a mean of 17.7), and the two cells are aligned by the potential at the atoms farthest from the cores. A charge counts only where our own test finds its carriers bound to the defect, and not spread through the cell or along a core. A carrier that only a hybrid's own relaxation would trap is missed.", "search": "At the core the learned potential PET-MAD made 60 relaxations, from unlike sites and from random leaps. At each charge of the main search another learned potential relaxed 40 starts. DFT relaxed 8 structures: the lowest of those and some sites picked for their strain or bonding, and at other charges its own lowest and some with a bond opened. The perfect crystal was searched likewise, with 3 in DFT.", "known_errors": "This kind of calculation missed its small check against measurements. In Si, r²SCAN binds neutral O 44% and neutral B 90% more strongly than measured, and neutral Au 53% more weakly, though measurements average over sites. A weaker check of sites, mostly against images of nitride alloys, passed with 9 of 10: in eight cases in GaN, AlN and diamond (four from one experiment) r²SCAN puts the solute on the observed side of the core, as its size alone would, and in GaN it picks the dislocation that gathers more Al, but not the one that gathers more Mg. Binding energies in other hosts, and the charge levels, are unchecked. In 15 repeats, a cell with 1.8 times the atoms changed r²SCAN's binding by 0.025 eV (3%) on average, and by up to 0.08 eV (20%) for a charged dopant in GaAs. In 5, a longer line changed it by 0.016 eV (1%) on average. In 29 random cases, two searches from different seeds, one twice as wide and neither with exchanges of atoms, gave main values within 0.05 eV in 25. For a vacancy and an interstitial in SiC they differed by 0.6 and 0.7 eV (19 and 66%). In 6 cases the energy at some charge differed by over 0.1 eV, so the other charges and the levels are less sure. On 67 bindings in 14 semiconductors, r²SCAN in VASP differed by 0.024 eV (2%) on average, and at most by 0.18 eV (43%), for Cu in InP. That leaves out five in which VASP ended in another spin state, and those in which it gave no value. In 58 tests of r²SCAN, PBEsol and RPBE on small cells, these settings gave forces within 0.5% of those at 600 eV with the default cores.", "doubts": ["Some of these results are doubtful; see the notes after them."], "charge": {"at_the_core": 0, "in_the_perfect_crystal": 0}, "binding_energy_eV": {"r²SCAN": 1.57, "HSE06": 1.65, "dielectric-dependent r²SCAN hybrid": 1.62}, "agreement": "All find attraction. They span 0.08 eV, or 5% of their mean size.", "second_code": {"about": "r²SCAN single points on the same structures and k-points, in VASP at 520 eV with its own PAW files and from the same starting moments, with the charge 0 on both sides.", "binding_eV": {"VASP": 1.58, "our DFT code": 1.57}}, "by_charge": {"+2": {"r²SCAN at the core": "leaves holes in a band", "r²SCAN in the perfect crystal": "leaves holes in a band"}, "0": {"r²SCAN at the core": "4 Ge at 2.01–2.04 Å, 0.0 μB", "r²SCAN in the perfect crystal": "4 Ge at 2.10–2.11 Å, 0.0 μB", "binding_eV": {"r²SCAN": 1.57, "HSE06": 1.65}}, "−2": {"r²SCAN at the core": "3 Ge at 1.98–2.01 Å, 0.0 μB, but not stable while the clean core is neutral, so the core itself may hold these carriers", "r²SCAN in the perfect crystal": "leaves electrons in a band"}}, "charge_levels": {"about": "Transitions between the charges that count, in eV above the perfect crystal's valence edge, so with no shallow, hydrogen-like ones. HSE06 has only the charges that r²SCAN makes stable in or near its gap, at the core or in the crystal. The core's are given only within the window in which the clean core stays neutral, as judged by the clean array's bands and by opening a bond to trap two carriers.", "HSE06": {"crystal's_gap": 0.77, "in_the_perfect_crystal": "none found", "window": [0.05, 0.14], "at_the_core": "none found", "binding_eV_with_the_Fermi_level_at_the_window's_ends": [1.65, 1.65]}}, "by_place": {"about": "r²SCAN's binding at each unlike place that it relaxed, with the charge 0 there and in the perfect crystal. ", "columns": ["x from the core's middle (Å)", "y", "the clean site's volume (% over the crystal's)", "nearest atoms", "binding (eV)"], "rows": [[0.0, 4.5, -10.7, "4 Ge at 2.01–2.04 Å", 1.57], [1.7, 3.0, -6.7, "4 Ge at 2.01–2.09 Å", 1.03], [10.1, -7.6, 0.1, "4 Ge at 2.07–2.12 Å", 0.02, "between the dislocations"], [0.0, -3.0, 22.3, "4 Ge at 2.11–2.42 Å", -1.61]]}, "structures_in_r²SCAN": {"about": "Of the main states. Atoms are given in Å from the guest, with z along the line, and at the core y normal to {001}. The crystal's nearest neighbours are 2.46 Å apart. A Löwdin charge depends on its basis, and suits only a comparison of the two places.", "clean_core": {"period_ang": 4.02, "in_8.03_ang_of_line": {"rings_of_3_4_5_or_7_atoms": {"5": 4, "7": 4}, "atoms_without_their_four_usual_neighbours": {}}, "shortest_and_longest_bonds_ang": {"Ge–Ge": [2.37, 2.69]}, "least_and_greatest_bond_angle_deg": [97, 129]}, "at_the_core": {"ang_from_the_core's_middle": 4.5, "side": "the extra half-plane's (compressed)", "clean_site's_Voronoi_volume_percent_over_the_crystal's": -10.7, "clean_site's_neighbours": {"Ge": 4}, "electron's_potential_energy_at_the_clean_site_over_the_far_atoms'_eV": 0.43, "nearest_atoms": "4 Ge at 2.01–2.04 Å", "ang_off_its_site": 0.05, "host_atoms_that_moved_over_0.3_bonds": 0, "Lowdin_charge_e": -0.67, "moment_added_to_the_cell_muB": 0.0, "atoms": ["C 0.00 0.00 0.00", "Ge -1.56 -1.28 0.00", "Ge 1.56 -1.28 0.00", "Ge 0.00 1.14 -1.70", "Ge 0.00 1.14 1.70", "Ge 1.24 -2.74 -1.97", "Ge 1.24 -2.74 1.97", "Ge -1.24 -2.74 -1.97", "Ge -1.24 -2.73 1.97", "Ge 3.70 -0.18 0.00", "Ge -3.70 -0.18 0.00", "Ge -1.94 2.57 -1.94", "Ge 1.94 2.57 1.94", "Ge 1.94 2.57 -1.94", "Ge -1.94 2.57 1.94", "Ge 0.00 0.06 -3.90", "Ge 0.00 0.06 3.90"]}, "in_the_perfect_crystal": {"nearest_atoms": "4 Ge at 2.10–2.11 Å", "ang_off_its_site": 0.0, "host_atoms_that_moved_over_0.3_bonds": 0, "Lowdin_charge_e": -0.61, "moment_added_to_the_cell_muB": 0.0, "relaxation_volume_from_the_cell's_pressure_ang3": -27.0, "atoms": ["C 0.00 0.00 0.00", "Ge 0.00 2.10 0.00", "Ge -1.98 -0.70 0.00", "Ge 0.99 -0.70 1.72", "Ge 0.99 -0.70 -1.72", "Ge -1.13 3.18 1.96", "Ge -3.38 0.01 1.96", "Ge -1.13 3.18 -1.96", "Ge -3.38 0.01 -1.96", "Ge 2.27 3.18 0.00", "Ge 1.12 -3.20 1.95", "Ge -2.25 -3.20 0.00", "Ge 3.39 0.01 1.95", "Ge 1.12 -3.20 -1.95", "Ge 3.39 0.01 -1.95", "Ge -0.01 0.00 -3.92", "Ge -0.01 0.01 3.92"]}}, "notes_on_the_results": {"doubts": ["In r²SCAN the clean cell would itself take up charge at that Fermi level, so the neutral line isn't the true reference there.", "Our DFT code warned of gap_may_close in HSE06 and the dielectric-dependent r²SCAN hybrid.", "So whatever happens over about 5 Å from a core may owe more to the cell than to a lone dislocation."]}, "run_times": ["r²SCAN relaxation of the host alone in the dipole's cell, with a search for lower electronic states, in our DFT code (560 atoms): 370 s on 32 vCPUs (AMD EPYC).", "a search of a defect's sites and shapes, with the learned potential PET-MAD, 2 runs (560 to 576 atoms): 218 to 297 s each on 16 vCPUs (AMD EPYC).", "r²SCAN relaxation of the defect in the dipole's cell, with a search for lower electronic states, in our DFT code, 8 runs (560 atoms): 28 to 117 s each on one H100.", "relaxations with a learned potential, and not DFT, 6 runs (560 to 576 atoms): 5 to 11 s each on one shared H100.", "HSE06 single point of the defect in the dipole's cell, with a search for lower electronic states, in our DFT code (560 atoms): 50 s on one H100.", "HSE06 single point of the host alone in the dipole's cell, with a search for lower electronic states, in our DFT code (560 atoms): 45 s on one H200.", "r²SCAN relaxation of carriers that the clean core traps, in the dipole's cell, with a search for lower electronic states, in our DFT code, 2 runs (560 atoms): 383 to 656 s each on 32 vCPUs (AMD EPYC).", "dielectric-dependent r²SCAN hybrid single point of the defect in the dipole's cell, with a search for lower electronic states, in our DFT code (560 atoms): 62 s on one H100.", "dielectric-dependent r²SCAN hybrid single point of the host alone in the dipole's cell, with a search for lower electronic states, in our DFT code (560 atoms): 55 s on one H200.", "r²SCAN relaxation of the host alone in the perfect supercell, with a search for lower electronic states, in our DFT code (576 atoms): 359 s on 32 vCPUs (AMD EPYC).", "r²SCAN relaxation of the defect in the perfect supercell, with a search for lower electronic states, in our DFT code, 3 runs (576 atoms): 578 to 814 s each on 32 vCPUs (AMD EPYC, Intel Xeon).", "HSE06 single point of the defect in the perfect supercell, with a search for lower electronic states, in our DFT code (576 atoms): 44 s on one H200.", "HSE06 single point of the host alone in the perfect supercell, with a search for lower electronic states, in our DFT code (576 atoms): 46 s on one H200.", "dielectric-dependent r²SCAN hybrid single point of the defect in the perfect supercell, with a search for lower electronic states, in our DFT code (576 atoms): 64 s on one H200.", "dielectric-dependent r²SCAN hybrid single point of the host alone in the perfect supercell, with a search for lower electronic states, in our DFT code (576 atoms): 62 s on one H200."]}